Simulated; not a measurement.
{"formula": "AuIrSe4", "space_group": "P2/m", "property": "Mössbauer parameters", "of": {"nucleus": "197Au"}, "method": {"name": "r²SCAN", "program": "dft", "known_error": "Those of linear gold(I) were 11 to 38% too small, and those of square-planar gold(III) up to 1.9 mm/s off, most of all where the measured one is near zero."}, "notes": ["Spin–orbit coupling is left out, which can move the gradients at and beside Au and Ir. In our tests it moved some heavy elements' by next to nothing, and Bi's in Bi₂Se₃ by over half."], "caution": "The crystal's structure or ground state is in some doubt; see the notes after the results.", "structure": {"cell": {"a": 4.908, "b": 3.737, "c": 7.24, "beta": 91.61}, "sites": [["Au", "1a", 0, 0, 0], ["Ir", "1f", 0, 0.5, 0.5], ["Se", "2m", 0.2975, 0, 0.3967], ["Se", "2n", 0.208, 0.5, 0.8182]], "relaxed_in": "r²SCAN", "starting_structure": "a calculated one from the Alexandria database"}, "values": {"sites": {"Au": {"isomer_shift_mm_per_s": null, "quadrupole_splitting_mm_per_s": 2.66, "Vzz_1e21_V_per_m2": 24.6, "asymmetry": 0.34, "Vzz_axis": "at 88° to its shortest bond (to Se)"}}}, "ground_state": {"method": "r²SCAN", "program": "dft", "energy_above_hull_meV_per_atom": 0, "magnetic_order": "none"}, "notes_on_the_results": {"notes": ["The parameters are for atoms at rest. Velocities are for the γ ray of 77.3 keV. The splitting has the sign of eQVzz, for the ground level's tabulated quadrupole moment Q of +547 mb (Stone, IAEA, INDC(NDS)-0833, 2021).", "At Au the isomer shift comes out as +2.13 mm/s.", "By Löwdin's projections in the DFT code, Au's d orbitals hold 9.47 electrons, and dxy + dx²−y² − (dxz + dyz)/2 − dz² is −0.34, with z along the axis of Vzz. These counts move charge from anions to cations, so they compare only between sites with like neighbours, and to about 0.03 electron. A positive imbalance makes Vzz more positive, but uneven p orbitals, which aren't counted, often outweigh it.", "The isomer shift is against a source in Pt, from the density at the nucleus by a straight line that is fitted to the measured shifts of 12 sites. It misses those by nearly a fifth of their range, so the shift isn't given as a value.", "The remaining notes are on the crystal's structure and ground state.", "In r²SCAN, a gap as narrow as this crystal's is often half the real one, or less."]}, "run_times": {"this_property": ["r²SCAN single point with electric field gradients (6 atoms, 288 k-points): 34 s on 4 vCPUs (Intel Xeon).", "r²SCAN single point (6 atoms, 288 k-points): 18 s on 4 vCPUs (AMD EPYC).", "Together these used 3.5 vCPU-minutes."]}}